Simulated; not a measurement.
{"formula": "Sr7In3O2", "space_group": "Cmmm", "property": "magnetic moments under pressure", "method": {"name": "r²SCAN, from cells of slightly less and more volume with the shape and atoms relaxed, at 0 K", "program": "dft", "known_error": "In our tests of r²SCAN on three strongly magnetic metals, the net moment's fall with pressure was within 12% of the measured one in two of them, but three times too small in YFe₂, and in 29 crystals whose d ln m/d ln V was 1 or more, another meta-GGA found no magnetic order in half, and typically differed by a factor of two in the rest."}, "caution": "The crystal's structure or ground state is in some doubt; see the notes after the results.", "structure": {"cell": {"a": 5.106, "b": 25.475, "c": 5.268}, "sites": [["Sr", "2a", 0, 0, 0], ["Sr", "4i", 0, 0.2015, 0], ["Sr", "4i", 0, 0.3997, 0], ["Sr", "4j", 0, 0.102, 0.5], ["In", "2c", 0.5, 0, 0.5], ["In", "4j", 0, 0.2919, 0.5], ["O", "4i", 0, 0.103, 0]], "relaxed_in": "r²SCAN", "starting_structure": "a calculated one from the Alexandria database"}, "values": {"log_moment_slope_with_log_volume": null, "hydrostatic_bulk_modulus_GPa": 40.1}, "ground_state": {"method": "r²SCAN", "program": "dft", "energy_above_hull_meV_per_atom": 4, "magnetic_order": "ferromagnetic", "kind_of_order_is_decided_in_this_method": false}, "notes_on_the_results": {"notes": ["With 2% less and more volume (steps of 0.02 in ln V), and the shape and atoms relaxed, in the same magnetic order, the pressure changes by +0.84 and −0.77 GPa, which is a bulk modulus of 40.1 GPa. Each 1% of volume changes a by 0.32%, b by 0.37% and c by 0.32%.", "The moments are too weak for a slope, at 0.029 μB per atom. From the squeezed cell to the stretched one, the integral of the spin density's size is 0.028, 0.029 and 0.030 μB per atom.", "The remaining notes are on the crystal's structure and ground state.", "The magnetic order is undecided, since no order with opposed spins was tried. DFT often gives a metal weak moments that the real one lacks, so this one's may not be real."]}, "run_times": {"this_property": ["r²SCAN relaxation in a fixed cell, 6 runs (12 atoms, 320 k-points, spin-polarised): from 26 s (1 step) to 67 s (4 steps) on 16 vCPUs (AMD EPYC), summing to 5.0 min."]}}